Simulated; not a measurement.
{"formula": "Pd8CuIn2", "space_group": "C2/m", "property": "optical response and colour of a metal", "method": {"name": "r²SCAN", "program": "dft", "known_error": "In our tests on 21 metals, its reflectance near 633 nm missed the measured one by 4 percentage points in the median, but by 19 to 28 in copper, TiN and AuAl₂, and in an earlier test by 38 in VN."}, "notes": ["The spectrum is that of independent particles, without local fields or spin–orbit coupling. The free electrons' damping isn't calculated, but taken as 0.1 eV. The transitions between bands are smeared by 0.1 eV, and their lifetimes, which would smooth peaks and dips, are left out.", "A reflectance is a flat surface's at normal incidence, and the colour is that of its mirror reflection in daylight. They and ε are means over polarisations. The film is free-standing and has that mean ε, and the sunlight is AM1.5G. The sphere is far smaller than the wavelength, and a value for a range is a mean over photon energy.", "The lowest plasmon is taken as the first energy at which ε₁ rises through zero with an ε₂ under 2, or under 5 if that zero is sharp."], "structure": {"cell": {"a": 13.966, "b": 4.094, "c": 6.24, "beta": 106.98}, "sites": [["Pd", "4i", 0.093, 0, 0.4468], ["Pd", "4i", 0.1719, 0, 0.91], ["Pd", "4i", 0.3592, 0, 0.8141], ["Pd", "4i", 0.462, 0, 0.2687], ["Cu", "2a", 0, 0, 0], ["In", "4i", 0.2801, 0, 0.3419]], "relaxed_in": "r²SCAN", "starting_structure": "a calculated one from the Alexandria database"}, "values": {"unscreened_plasma_energy_of_free_electrons_eV": 4.57, "least_unscreened_plasma_energy_over_polarisations_eV": 4.05, "polarisation_of_plasmon_and_onset": "in the direction in which the crystal conducts best", "lowest_plasmon_eV": null, "interband_onset_eV": null, "reflectance_percent": {"450 nm": 55, "550 nm": 59, "633 nm": 62, "650 nm": 62}, "permittivity_at_633_nm": {"ε1": -7.8, "ε2": 18}, "interband_ε2": {"0.5 eV": 66, "0.75 eV": 59, "1 eV": 39, "1.25 eV": 29, "1.5 eV": 25, "2 eV": 17, "3 eV": 10, "5 eV": 5.6}, "plasmonic_quality_−ε1/ε2_at_633_nm": 0.43, "colour_CIELAB": {"L*": 81, "a*": 1, "b*": 4, "C*": 4}, "sunlight_absorbed_by_an_opaque_piece_percent": 35, "daylight_through_a_10_nm_film_percent": 27, "width_of_hyperbolic_range_eV": 0.0, "absorption_of_a_small_sphere_in_water_um2_per_um3": {"400 to 700 nm": 19, "700 to 1350 nm": 4.7}, "mean_interband_ε2_from_800_to_2500_nm": 42}, "ground_state": {"method": "r²SCAN", "program": "dft", "energy_above_hull_meV_per_atom": 62, "magnetic_order": "none"}, "notes_on_the_results": {"notes": ["The free electrons' plasma energy is 4.57 eV (5.1 at 34° from c, 4.5 at 17° from a and 4.1 along b). The plasmon is given for light polarised in the direction in which the crystal conducts best. That polarisation's ε₁ first rises through zero at 6.76 eV, but with an ε₂ of 3.5 that is too damped to count as a plasmon. With such a loss a zero counts only if its width is under a fifth of its energy, and this one's width is more than that energy. That polarisation has no plasmon up to 24 eV.", "For light polarised in the direction in which the crystal conducts best, the ε₂ of the transitions between bands is already over 1 at 0.3 eV, the lowest energy that is looked at, so no onset is given.", "At 633 nm, depending on the polarisation, the reflectance runs from 61 to 63%, a contrast of 2 points.", "The absorption of a small sphere of it in water has no strong, clear peak between 0.5 and 5 eV, but rises to 77 μm² per μm³ by 5 eV. The sphere's plasmon needs ε₁ near −3.5 and a small ε₂.", "From 6.76 eV to 7.84 eV, ε₁ is negative for one polarisation and positive for another. But to count as hyperbolic it has to be larger in size than ε₂ in both, and no such range is 0.05 eV wide. Within that stretch it comes nearest at 7.12 eV, where ε is −0.08 + 3.7i at 24° from c and 0.22 + 3.3i at 41° from a."]}, "run_times": {"this_property": ["r²SCAN single point with independent-particle optics (11 atoms, 392 k-points, 196-point k-mesh for the optics, 188 bands, k·p interpolation between the k-points): 48 s on 16 vCPUs (AMD EPYC)."]}}